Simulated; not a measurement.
{"formula": "Ba2(BO3)Br", "space_group": "P-3m1", "property": "point defect", "of": {"defect": "Si on B's site"}, "method": {"name": "HSE06 supercell at one k-point, with the atoms held where r²SCAN left them after a search in PBEsol, and corrected for its size", "program": "VASP 6.6.1, with our DFT code for the band gap and the permittivities, and pydefect 0.10.1 for the correction"}, "notes": ["Charges from +1 to −1 were calculated, in a supercell of 56 atoms whose images lie 11.1 Å apart. There, at one mean-value k-point, away from Γ, VASP relaxed eight defect structures with PBEsol, and then, with r²SCAN, the best at each charge that the defect held. A relaxation stops, often at its first step in the second functional, once it is predicted to gain under 4 meV more in the first or 8 meV in the second, and that gain is counted. One that runs out of steps may have up to 50 meV left. The size correction (after Kumagai and Oba) uses a static permittivity of 7.5 to 9.5 by axis.", "Only the nearest neighbours are listed, so longer bonds may be left out.", "The remaining notes are on the crystal's structure and ground state.", "The gap in r²SCAN is typically 20 to 30% too narrow, by our tests."], "caution": "Some of these results are doubtful; see the notes after them.", "structure": {"cell": {"a": 5.527, "c": 11.089}, "sites": [["Ba", "2d", "1/3", "2/3", 0.0733], ["Ba", "2d", "1/3", "2/3", 0.7019], ["B", "2c", 0, 0, 0.1322], ["O", "6i", 0.1449, 0.8551, 0.8681], ["Br", "2d", "1/3", "2/3", 0.3874]], "relaxed_in": "r²SCAN", "starting_structure": "a calculated one from the Open Quantum Materials Database"}, "values": {"host_band_gap_eV": 4.89, "stable_charges": [1, 0, -1], "transition_levels": [{"charges": "+1/0", "above_valence_band_eV": 3.06, "below_conduction_band_eV": 1.82}, {"charges": "0/-1", "above_valence_band_eV": 3.67, "below_conduction_band_eV": 1.21}]}, "ground_state": {"method": "r²SCAN", "program": "our DFT code", "energy_above_hull_meV_per_atom": 0, "magnetic_order": "none"}, "notes_on_the_results": {"notes": ["VASP then ran HSE06 on three of the defect's structures and on the perfect cell, with the atoms held. Those are the states that were stable in r²SCAN or might become so, and the hybrid hasn't tested any other charge. The valence-band top is the perfect cell's highest level, moved by r²SCAN's step from its k-point to the true top, and the gap of 4.9 eV is HSE06's by our DFT code.", "As the Fermi level rises through the gap, the defect's charge goes from +1 to 0, then −1. (+1/0) lies 3.06 eV above the valence-band top and 1.82 eV below the conduction-band bottom. (0/−1) lies 3.67 eV above the valence-band top and 1.21 eV below the conduction-band bottom.", "Counting from the valence-band top, the study from r²SCAN's energies, in the same gap, has (+1/0) at 2.94 eV; (0/−1) at 3.68 eV.", "At a charge of +1, it has 3 O at 1.56 Å, where B had 3 O at 1.39 Å. At a charge of 0, with one unpaired electron and 56% of the atoms' spin on one Si and one O, it has 3 O at 1.61 Å, where B had 3 O at 1.39 Å, and lies 0.4 Å off the site. At a charge of −1, it has 3 O at 1.68 Å, where B had 3 O at 1.39 Å, and lies 0.5 Å off the site.", "HSE06 often makes so wide a gap too narrow, by a few tenths of an eV or, in the widest, by over 2 eV, so levels may lie further from one edge or both than is given, and one just inside the true gap may be missed."], "on_the_method": {"known_error": "Twenty donors' levels were 0.13 eV from measured ones on average, but the eight deeper than 0.1 eV were 0.3 off and the worst 1.2."}}, "run_times": {"this_property": ["Our DFT code, r²SCAN single point (14 atoms, 36 k-points): 6 s on 4 vCPUs (Intel Xeon).", "Our DFT code, HSE06 single point with band energies (14 atoms, 36 k-points, bands at 1 k-point): 27 s on 16 vCPUs (Intel Xeon).", "Our DFT code, r²SCAN single point with band energies (14 atoms, 81 k-points, bands at 4 k-points): 6 s on 4 vCPUs (Intel Xeon).", "Our DFT code, r²SCAN DFPT Γ-point phonons, permittivity and Born charges with their ground state (14 atoms, 36 k-points, further k-points of its own for the field's response): 22 s on 16 vCPUs (AMD EPYC).", "pydefect, finite-size charge corrections, 9 runs: 2 to 3 s each on 4 vCPUs, summing to 20 s.", "Its runs, timed or not, include those on the perfect crystal, and the semilocal search for the defect's structures."]}}